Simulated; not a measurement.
{"material": "amorphous SiO₂/largely crystalline HfO₂ with an oxide layer of Dy, at 3.6×10¹⁴ cations/cm²", "family": "thinner and thicker dipole layers between amorphous silica and largely crystalline hafnia", "design": {"dopant": "Dy", "codopant": null, "share": 50, "cations": 4}, "added_cations_1e14_per_cm2": {"Dy": 3.63}, "method": "Learned potentials made this structure. NEP89 quenched the two films, and PET-MAD relaxed them, and then, with every mass set to 25 u, melted the middle of the stack at 5000 K, held it at 3200 K for 4.5 ps, cooled it to 1400 K in 9 ps and then to 100 K, and relaxed it. r²SCAN in our DFT code at 500 eV (PAW, Γ point, dipole correction) then relaxed it for up to 12 steps, towards 0.12 eV/Å. Atoms tagged 0 stayed where the potentials put them, and those tagged 2 moved as one body. The undoped stacks' and crystalline oxides' values were calculated beforehand in our DFT code, with the same PAW files. A threshold shift is the vacuum step of a blank, which is the same stack with a layer of HfO₂, less this stack's. The learned potential is poor for open 4f shells, so it melted Y in place of Dy, and only the DFT relaxation tells the two apart. There Dy is trivalent, with its 4f electrons held in the core, so their levels are left out of the gap. The blank's layer has as many cations as this one. What HSE06 adds to the blank is taken from a blank with eight. No cell was tested for whether bonds still join the silica to the hafnia.", "check_against_measurements": "At this dose the method failed its check. With La, Al and Y, mean shifts from the blank were 0.165 V off, where predicting no shift gives 0.166, though the three came out in the measured order. From the stack with no layer, which wasn't the check's zero, they were 0.05 V off. The measured values were interpolated or scaled from other doses, and the other elements and quantities are unchecked at this one. Measured with Dy alone, in other stacks: about −0.25 V from a 1 nm cap, of which an unknown share reached the interface (Van Elshocht et al., Journal of Vacuum Science and Technology B 27, 209, 2009).", "limits": "There is no silicon channel, gate metal or fixed charge, and the layer was put at the interface by hand. The potentials have no explicit long-range electrostatics. PET-MAD's energies favour large dipoles more than r²SCAN's do, so it probably exaggerates differences between layers. The slab's free faces can set its gap. The melt's height is fixed by an assumed volume for each oxide, which the added thickness mostly repeats.", "note": "This is one small glass. Its step scatters from glass to glass by 0.6 to 1.2 V, depending on the layer, so only the mean of many is a prediction. A state's shares are as our DFT code divides it among the atoms, and another division would give other shares.", "caution": "Some of these results are doubtful; see the notes after them.", "zero_of_the_shifts": "The blank only adds HfO₂ to HfO₂, which should shift nothing, yet its vacuum step lies 0.21 ± 0.05 V from that of the stack with no layer, for an unknown cause. So the zero of these shifts is unsure by about that much, and those from the blank were mostly more negative than the measured ones. This layer's mean shift is negative from the blank and positive from the stack with no layer, so the calculation doesn't show which way it moves a threshold.", "threshold_shift_of_all_cells_V": {"mean": -0.096, "standard_error": 0.072, "cells": 127, "mean_from_the_stack_with_no_layer": 0.116}, "r2SCAN": {"vacuum_step_hafnia_less_silica_eV": -2.302, "slab_gap_eV": 3.698, "highest_filled_state_shares": {"O": 0.95, "Si": 0.02, "Hf": 0.01, "Dy": 0.01}, "lowest_empty_state_shares": {"O": 0.47, "Si": 0.0, "Hf": 0.53, "Dy": 0.0}, "threshold_shift_V": 1.639, "largest_force_left_eV_per_angstrom": 0.086, "dopants": {"Dy": {"effective_coordination_number": 4.47, "oxygen_bond_angstrom": 2.227, "share_of_its_oxygens_on_Si": 0.5, "share_of_its_oxygens_on_Hf": 0.83}}, "Si_O_Si_bridges": 42, "oxygens_on_one_Si": 12, "O_O_bonds": 0}, "structure_from_the_learned_potentials": {"cell_angstrom": [10.5, 10.5, 28.0], "elements": "O Si Si O Si Si O O O O O O O O Si Si O Si O O Si O Si O O O O O O O O O Si Si Si Si O Si O O O O O O O O O Si Si Si O O Si O Si Si Si O O Si O Si O O O O O O O O Si O O O O Hf O Hf Hf O O Hf O O Hf O O O O O O O O O Hf O O O O Hf Hf O Hf Hf Hf O O Hf O Hf O O Hf Hf Hf O Hf O Hf Hf O Hf O O O O O O O O O O O O Hf O O Hf O O Hf Hf O O Dy Dy O O O O O Dy O Dy", "tags": "0011110101001001111010101000011110000011100111111000010001011110000010012121122121112112222211121212122112222122222112121111111221211112222112121111111111", "positions_angstrom": [[3.792, 8.636, 7.811], [7.759, 6.128, 6.078], [9.72, 0.978, 9.539], [2.733, 9.335, 16.643], [10.446, 8.727, 9.004], [1.543, 10.099, 11.037], [2.529, 9.743, 5.882], [4.317, 5.051, 10.025], [0.84, 8.974, 7.685], [9.654, 7.368, 9.042], [9.82, 1.981, 8.213], [0.315, 0.647, 6.193], [0.972, 8.755, 10.266], [5.934, 2.507, 5.787], [5.158, 8.145, 8.552], [7.362, 0.46, 11.356], [7.35, 5.049, 14.11], [3.143, 1.193, 9.209], [5.225, 8.698, 12.813], [5.305, 6.587, 8.17], [0.724, 4.074, 12.729], [7.894, 6.068, 7.689], [5.082, 3.943, 10.948], [7.062, 10.428, 5.742], [6.041, 3.063, 9.991], [6.581, 5.103, 5.63], [7.075, 1.338, 7.939], [5.059, 8.904, 5.504], [7.426, 7.683, 5.669], [5.306, 8.338, 10.149], [1.594, 9.58, 12.548], [6.125, 0.565, 10.336], [5.776, 4.867, 13.777], [0.003, 4.905, 6.216], [1.467, 10.311, 6.966], [2.9, 5.617, 6.011], [6.392, 8.9, 7.809], [5.436, 4.038, 6.095], [1.5, 2.612, 12.574], [3.863, 3.271, 11.772], [8.542, 1.328, 10.615], [0.161, 3.307, 6.063], [8.515, 2.015, 5.89], [6.004, 4.503, 12.158], [9.654, 4.079, 13.064], [1.565, 5.122, 13.706], [2.547, 2.61, 9.763], [6.768, 0.718, 14.302], [6.05, 1.646, 9.166], [7.073, 1.446, 6.321], [10.377, 5.223, 7.815], [4.625, 1.343, 8.519], [3.629, 8.592, 6.175], [6.903, 6.899, 11.743], [6.535, 8.962, 6.17], [9.963, 1.967, 6.593], [4.356, 5.309, 8.434], [1.35, 4.535, 11.234], [9.2, 5.596, 5.495], [2.326, 3.189, 11.244], [2.994, 0.109, 10.422], [6.183, 8.328, 11.566], [9.406, 9.974, 9.015], [1.372, 5.433, 5.543], [4.016, 4.548, 5.424], [2.956, 5.472, 7.636], [5.168, 4.098, 7.71], [2.117, 0.875, 8.04], [7.063, 2.067, 15.186], [3.246, 7.139, 5.603], [9.157, 5.873, 8.668], [7.488, 9.364, 11.537], [4.361, 7.578, 22.576], [0.16, 2.868, 15.818], [0.863, 10.392, 22.532], [6.025, 8.076, 18.289], [4.409, 9.223, 18.931], [0.863, 3.772, 21.042], [4.363, 9.024, 21.054], [5.191, 0.495, 14.811], [6.115, 5.187, 20.56], [1.386, 2.732, 17.248], [7.512, 3.446, 18.998], [1.099, 9.15, 18.83], [4.362, 3.771, 21.044], [2.646, 7.239, 15.116], [0.538, 0.819, 10.505], [6.115, 10.437, 20.57], [0.862, 5.137, 22.516], [7.86, 10.391, 22.531], [7.865, 5.138, 22.517], [2.613, 5.186, 20.561], [5.969, 3.922, 16.688], [10.487, 7.604, 15.016], [2.732, 10.432, 18.267], [7.86, 2.334, 22.572], [7.393, 6.483, 18.552], [7.86, 7.578, 22.575], [5.665, 1.201, 17.666], [6.112, 6.434, 22.146], [3.148, 5.31, 14.89], [4.36, 2.332, 22.575], [0.863, 9.025, 21.057], [9.788, 10.157, 18.264], [5.057, 2.244, 16.061], [2.613, 2.657, 20.759], [9.613, 7.911, 20.765], [7.862, 9.025, 21.055], [9.611, 10.437, 20.575], [6.11, 4.834, 18.384], [6.112, 7.91, 20.764], [2.612, 10.438, 20.572], [9.612, 6.432, 22.147], [9.611, 1.19, 22.156], [2.612, 6.433, 22.146], [7.655, 9.451, 18.897], [9.537, 6.058, 18.385], [0.862, 2.334, 22.571], [1.074, 8.145, 16.627], [6.112, 1.186, 22.153], [4.684, 3.779, 14.451], [8.331, 5.574, 11.98], [9.694, 6.822, 12.369], [10.254, 9.786, 16.394], [1.113, 4.015, 18.828], [7.668, 9.947, 14.611], [2.745, 4.456, 16.651], [9.611, 2.658, 20.761], [4.366, 10.39, 22.528], [3.173, 1.675, 16.986], [4.363, 5.137, 22.517], [4.318, 3.97, 18.985], [4.63, 6.456, 18.223], [9.512, 7.889, 17.665], [2.809, 5.393, 18.485], [9.613, 5.186, 20.559], [6.11, 2.658, 20.76], [7.861, 3.773, 21.042], [2.613, 7.912, 20.764], [6.195, 8.241, 16.365], [7.026, 1.299, 18.937], [2.612, 1.188, 22.154], [8.655, 1.234, 17.937], [0.862, 7.578, 22.576], [8.534, 8.374, 15.629], [4.59, 8.652, 14.815], [9.094, 5.098, 16.85], [6.991, 1.185, 12.754], [8.739, 5.155, 10.058], [0.954, 1.07, 18.292], [1.199, 6.529, 17.927], [0.985, 7.54, 13.13], [4.869, 6.19, 14.149], [8.7, 3.622, 15.304]]}, "structure_after_r2SCAN": {"cell_angstrom": [10.5, 10.5, 28.0], "elements": "O Si Si O Si Si O O O O O O O O Si Si O Si O O Si O Si O O O O O O O O O Si Si Si Si O Si O O O O O O O O O Si Si Si O O Si O Si Si Si O O Si O Si O O O O O O O O Si O O O O Hf O Hf Hf O O Hf O O Hf O O O O O O O O O Hf O O O O Hf Hf O Hf Hf Hf O O Hf O Hf O O Hf Hf Hf O Hf O Hf Hf O Hf O O O O O O O O O O O O Hf O O Hf O O Hf Hf O O Dy Dy O O O O O Dy O Dy", "tags": "0011110101001001111010101000011110000011100111111000010001011110000010012121122121112112222211121212122112222122222112121111111221211112222112121111111111", "positions_angstrom": [[3.792, 8.636, 7.811], [7.759, 6.128, 6.078], [9.746, 1.005, 9.524], [3.317, 9.786, 16.336], [10.466, 8.733, 9.021], [1.579, 10.207, 11.009], [2.529, 9.743, 5.882], [4.368, 5.065, 10.027], [0.84, 8.974, 7.685], [9.68, 7.368, 9.058], [9.82, 1.981, 8.213], [0.315, 0.647, 6.193], [0.996, 8.8, 10.31], [5.934, 2.507, 5.787], [5.158, 8.145, 8.552], [7.407, 0.546, 11.278], [7.66, 5.255, 13.914], [3.157, 1.222, 9.186], [5.393, 8.942, 12.732], [5.305, 6.587, 8.17], [1.001, 4.289, 12.706], [7.894, 6.068, 7.689], [5.238, 3.986, 10.898], [7.062, 10.428, 5.742], [6.138, 3.093, 9.916], [6.581, 5.103, 5.63], [7.075, 1.338, 7.939], [5.059, 8.904, 5.504], [7.426, 7.683, 5.669], [5.324, 8.37, 10.14], [1.681, 9.765, 12.528], [6.123, 0.592, 10.319], [6.088, 5.08, 13.606], [0.003, 4.905, 6.216], [1.467, 10.311, 6.966], [2.9, 5.617, 6.011], [6.392, 8.9, 7.809], [5.436, 4.038, 6.095], [1.69, 2.793, 12.582], [4.053, 3.285, 11.749], [8.563, 1.416, 10.537], [0.161, 3.307, 6.063], [8.515, 2.015, 5.89], [6.221, 4.604, 12.024], [9.94, 4.373, 13.029], [1.88, 5.431, 13.546], [2.616, 2.65, 9.758], [7.194, 0.996, 14.183], [6.054, 1.661, 9.142], [7.073, 1.446, 6.321], [10.377, 5.223, 7.815], [4.625, 1.343, 8.519], [3.629, 8.592, 6.175], [7.002, 7.016, 11.675], [6.535, 8.962, 6.17], [9.963, 1.967, 6.593], [4.356, 5.309, 8.434], [1.587, 4.677, 11.175], [9.2, 5.596, 5.495], [2.512, 3.292, 11.219], [3.03, 0.135, 10.384], [6.287, 8.446, 11.492], [9.443, 9.986, 9.044], [1.372, 5.433, 5.543], [4.016, 4.548, 5.424], [2.956, 5.472, 7.636], [5.168, 4.098, 7.71], [2.117, 0.875, 8.04], [7.512, 2.396, 14.956], [3.246, 7.139, 5.603], [9.157, 5.873, 8.668], [7.608, 9.458, 11.426], [5.008, 8.12, 22.249], [0.697, 3.411, 15.598], [1.51, 10.934, 22.204], [6.674, 8.571, 18.006], [5.038, 9.723, 18.612], [1.51, 4.314, 20.714], [5.01, 9.566, 20.727], [5.69, 0.743, 14.849], [6.762, 5.729, 20.233], [1.935, 3.206, 17.008], [8.185, 3.982, 18.677], [1.699, 9.638, 18.518], [5.009, 4.313, 20.716], [3.17, 7.518, 15.11], [0.565, 0.893, 10.488], [6.762, 10.979, 20.243], [1.509, 5.68, 22.189], [8.507, 10.933, 22.204], [8.512, 5.681, 22.189], [3.26, 5.728, 20.233], [6.646, 4.332, 16.391], [11.065, 7.924, 14.754], [3.326, 10.891, 17.966], [8.507, 2.876, 22.245], [8.012, 6.998, 18.279], [8.507, 8.12, 22.248], [6.217, 1.728, 17.551], [6.759, 6.976, 21.819], [3.508, 5.637, 14.669], [5.008, 2.874, 22.247], [1.51, 9.568, 20.73], [10.389, 10.649, 17.875], [5.581, 2.634, 15.875], [3.26, 3.199, 20.432], [10.26, 8.453, 20.438], [8.509, 9.567, 20.728], [10.258, 10.98, 20.248], [6.753, 5.335, 18.043], [6.759, 8.453, 20.436], [3.259, 10.98, 20.245], [10.259, 6.974, 21.819], [10.258, 1.732, 21.828], [3.259, 6.975, 21.819], [8.296, 9.977, 18.579], [10.15, 6.544, 18.083], [1.509, 2.876, 22.244], [1.652, 8.57, 16.315], [6.759, 1.728, 21.826], [5.023, 4.025, 14.334], [8.498, 5.769, 11.946], [9.747, 7.138, 12.352], [10.847, 10.218, 16.03], [1.697, 4.507, 18.564], [8.259, 10.346, 14.373], [3.31, 4.839, 16.457], [10.258, 3.201, 20.434], [5.013, 10.932, 22.201], [3.72, 2.109, 16.761], [5.01, 5.679, 22.19], [4.968, 4.493, 18.663], [5.249, 6.961, 17.904], [10.119, 8.373, 17.356], [3.448, 5.917, 18.177], [10.26, 5.728, 20.232], [6.758, 3.2, 20.433], [8.508, 4.315, 20.715], [3.26, 8.454, 20.437], [6.824, 8.623, 16.087], [7.698, 1.816, 18.65], [3.259, 1.73, 21.827], [9.233, 1.738, 17.492], [1.509, 8.12, 22.248], [9.128, 8.718, 15.308], [4.997, 8.981, 14.785], [9.605, 5.644, 16.54], [7.054, 1.36, 12.616], [8.81, 5.159, 10.066], [1.511, 1.531, 18.002], [1.783, 6.993, 17.674], [1.199, 7.679, 12.737], [5.222, 6.424, 13.926], [9.111, 3.966, 15.229]]}, "notes_on_the_results": {"known_limit": "Where our DFT code holds a lanthanide's 4f shell in the core, it uses pslibrary's PAW files with an added f projector. That projector was set by agreement with VASP, so a repeat in VASP isn't wholly independent. "}, "run_times": ["melt and quench of 2 cells with the learned potential PET-MAD, 64 runs (154 atoms): 2,453 to 8,651 s each on 4 vCPUs (AMD EPYC, Intel Xeon).", "r²SCAN relaxation in our DFT code, 128 runs (154 atoms): 119 to 1,497 s each on 16 vCPUs (AMD EPYC, Intel Xeon).", "HSE06 single point in our DFT code, 4 runs (154 atoms): 420 to 805 s each on 16 vCPUs (AMD EPYC, Intel Xeon)."]}